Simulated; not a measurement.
{"formula": "Na2TbDyTe4", "space_group": "P2/m", "property": "band gap", "method": {"name": "HSE06, without phonons or spin–orbit coupling, but for the values that name the coupling", "program": "our DFT code", "known_error": "In our tests on six semiconductors with 4f electrons in the core, HSE06's gap was narrower than the measured one, mostly an edge of absorption, by 0.35 eV on average and by up to 0.6."}, "notes": ["Real 4f levels can lie within the gap, and absorb light below it.", "Coordinates of k are in the reciprocal axes of the conventional cell.", "The remaining notes are on the crystal's structure and ground state.", "Tb and Dy are calculated as trivalent, with their 4f electrons held in the core, so those moments and levels are left out. Their PAW files are pslibrary's, regenerated with an added f projector that was set by agreement with VASP.", "The ground state's values with spin–orbit coupling are our DFT code's without it, plus the changes that VASP finds in r²SCAN, since our DFT code can't add it with our PAW files that hold 4f electrons in the core."], "caution": "The crystal's structure or ground state is in some doubt; see the notes after the results.", "structure": {"cell": {"a": 7.606, "b": 4.398, "c": 7.844, "beta": 108.83}, "sites": [["Na", "1a", 0, 0, 0], ["Na", "1e", 0.5, 0.5, 0], ["Tb", "1f", 0, 0.5, 0.5], ["Dy", "1g", 0.5, 0, 0.5], ["Te", "2m", 0.246, 0, 0.7361], ["Te", "2n", 0.2561, 0.5, 0.2645]], "relaxed_in": "r²SCAN+rVV10", "starting_structure": "a calculated one from the Alexandria database"}, "values": {"band_gap_eV": 1.75, "gap_type": "direct", "valence_top_at": "Γ", "conduction_bottom_at": "Γ", "least_direct_gap_eV": 1.75, "band_gap_with_spin_orbit_eV": 1.45, "least_direct_gap_with_spin_orbit_eV": 1.45}, "ground_state": {"method": "r²SCAN+rVV10", "program": "our DFT code", "energy_above_hull_meV_per_atom": 0, "band_gap_eV": 1.42, "band_gap_with_spin_orbit_eV": 1.11, "magnetic_order_without_4f_moments": "none"}, "notes_on_the_results": {"notes": ["The conduction bands are as low at the zone-boundary point k = (0.5, 0.5, −0.5), to within 0.01 eV.", "The gap with spin–orbit coupling is HSE06's, less the 0.30 eV that the coupling takes from the gap in VASP's r²SCAN on this structure. That is only an estimate, and may be too wide, since VASP's band edges weren't searched for. The least direct gap with it is estimated in the same way. The coupling can't be added in our DFT code, since our PAW files with 4f electrons in the core are only scalar-relativistic.", "The remaining notes are on the crystal's structure and ground state.", "The ground state's band edges weren't searched for again with spin–orbit coupling, so its gap with that may be too wide."]}, "run_times": {"this_property": ["Our DFT code, HSE06 single point with band energies (8 atoms, 54 k-points, bands at 3 k-points): 2.7 min on 16 vCPUs (Intel Xeon)."]}}